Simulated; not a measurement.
{"film": "RhAl", "face": "RhAl(110)", "precursor": "[RhCl(PF3)2]2", "co_reactants": ["AlI3", "H2"], "about": "A calculated cycle of thermal atomic layer deposition (ALD), in growth on one face of the film itself, so it says nothing of nucleation on another material. Its values are calculated, and use a measurement only where they say so. The precursor and the process may never have been tried, and volatility wasn't calculated. * marks an adsorbed species, (g) a gas and (s) a solid. Formulas show which atoms are joined, and no multiple bonds.", "caveat": "In rev-vdW-DF2's tests of this slab with Cl, CO and an adatom, a finer k-mesh than the energies' moved an energy of adsorption by up to 0.04 eV (2.3%), a wider cell (where the site was the same) by 0.009 eV (0.5%), and more held layers by 0.06 eV (3.7%), where the percentages are of those energies' mean size.", "series": ["Thermal ALD on RhAl(110) with AlI3 and then H2, in which the metal's precursor changes", "Thermal ALD on RhAl(110) from [RhCl(PF3)2]2, in which the co-reactant changes", "Thermal ALD from [RhCl(PF3)2]2 and AlI3 and then H2, in which the film or its face changes"], "conditions": "[RhCl(PF3)2]2 at 10 Pa for 2 s, then AlI3 at 100 Pa for 10 s, then H2 at 100 Pa for 10 s, each followed by 5 s in vacuum. Single RhCl(PF3)2 units are in equilibrium with larger molecules, which are taken to land as such units with no barrier. Single AlI3 units are in equilibrium with larger molecules, which are taken to land as such units with no barrier.", "method": {"slab": "The slab was cut from the crystal at rev-vdW-DF2's lattice (a = 2.990 Å), and is 6.4 Å thick, with its lowest 50% of atoms held and Al and Rh outermost. In rev-vdW-DF2 it had the lowest surface energy of 8 endings of 5 low-index faces that aren't polar, each in its smallest cell, at chemical potentials midway between those of the film's equilibria with its two neighbouring solids.", "dft": "Plane-wave PAW DFT in our DFT code. Each adsorbed fragment and each step was calculated alone on a slab about 11 to 14 Å wide. Learned potentials proposed poses and paths, and rev-vdW-DF2 gave the structures and the adsorbates' harmonic vibrations. r²SCAN+rVV10, optB88-vdW and RPBE are single points on those. optB88-vdW is close kin to rev-vdW-DF2, so their agreement shows little. RPBE has no dispersion, and can leave a molecule unbound on those structures, which acts as a false barrier to its landing, so its kinetics means little for bulky precursors.", "network": "The steps were listed by rule: the loss of each ligand, the scissions of small fragments, chosen transfers of H and of ligands, and the ways to volatile products. A step outside that list may be faster. A metal complex or silane that any of our cycles doses is taken only in the pose in which it lands, even where a step makes it on the face. Some have a form that is lower by 0.2 to about 2 eV, so such a step can be far too slow. The co-reactant by itself runs on all this cycle's steps, which depend on the precursor's ligands, so its own deposit, and whether growth counts as self-limited, can differ greatly between cycles on one face.", "rates": "Harmonic transition-state theory, on the adsorbates' own modes less a saddle's lowest, with those under 50 cm⁻¹ raised to that, and ideal gases with their full entropy. There's no tunnelling, and equivalent paths count once. Diffusion and a molecule's landing in its adsorbed state are assumed to have no barrier. An atom joins or leaves a solid, with no barrier, as a bare adatom. On a flat face a lone one usually lies well above the solid, so the last ligand may leave more easily at a real step or island. A metal atom can also do so with one of the face's O, as at a kink, and in a further run with one halogen. Either can give etching, which may or may not be real. Where DFT's layers of a compound film's own elements, or of Al or Zn, gather into islands, atoms also pass straight between those and the solids, which can speed etching as well as growth, though a step's values are a lone adatom's. Other atoms first have to leave theirs.", "simulation": "Our own mean-field rate equations, with 15 sites a nm² and nothing fitted to measurements, ran from the clean face for up to 100 cycles. Residues can go on building up for thousands, so even a growth that isn't marked as still changing may later fall, or stop. By-products never return, one with a metal, Si or B but no C or H leaves no faster than its vapour pressure in that functional allows (where it isn't also a reactant, and the calculated solids and 100 Pa of O2 can make it up; RPBE's is often many powers of ten above the others', and can give false etching), and the face keeps its structure. In a cycle, residues stay on top and block the face, and a solid that their chemical potentials favour is only noted. The precursor was also run by itself, on the steps that all its cycles on this face share, and once more with its metal's carbides, nitrides, oxides and phosphides free to grow and one atomic layer of the film within reach. Any carbon of its own can also become graphite, with no barrier, in a third such run, and in no other. In those three its own O, and its N except on a nitride, are crowded as its other fragments are. No other solid has a surface of its own, so the model can miss the growth of an oxide that ends a real window. The cycles ended sooner only where they repeated exactly, or were very slow to integrate. Any others are marked as still changing if their deposit varied by over 5% plus 0.005 atoms a nm² in the last 30, unless they swing. A swing's mean can depend on the time steps. The metal and each calculated compound of the film's two elements can grow, with no barrier to nucleation or to mixing, though a bare metal atom reaches a compound only through its pure solid, and one atomic layer of the earlier film can react in each cycle, or in the whole of a reactant's run by itself. Many windows rest on that depth. Bare foreign adatoms that are under 1e-20 a site name no solid, unless the face also holds islands of them, or bare carbon chains. A gas whose solids weren't calculated is assumed to have another halide's vapour pressure: RhCl3 takes RhI3's. In rev-vdW-DF2 at 300 °C, 37 pairs of one metal's like chlorides, bromides and iodides, of which at least one was under 100 Pa, differed by a mean 0.8 powers of ten (6% of the free energy of vaporisation), and Mo's and Rh's fluorides by up to 4.", "crowding": "A fragment's binding weakens as in DFT's layers of it, or of one with the same two or more atoms other than H, and steeply beyond the densest, which a small cell can make too sharp for a large ligand. Any other, and NH3, is raised by the layer's spreading pressure times its van der Waals footprint, and if it's volatile by at most its binding. Any attraction in DFT's layers is left out, unless single atoms gather into islands. A gas with a calculated vapour pressure counts as volatile above 1e-4 Pa, a sharp switch that can itself start or stop the growth. Only this cycle's own layers lend their curves, so another cycle on this face may crowd the same fragment differently. A molecule that may lie on top of the layer takes almost no room, so one that evaporates slowly can pile up past a layer. A metal complex's saddle is raised as its reactants are, and any other by the mean of its two sides. There are no hydrogen bonds between unlike species, so NH3 and H2O are hindered too much. In 5678 of our rev-vdW-DF2 calculations of a fragment or a saddle in a layer of another, made after this rule was chosen, the mean rise was 0.52 eV, and 0.80 eV by this rule, whose mean error was 0.50 eV (77% of the rises' mean size). 40% of those layers were of O, CO, Cl or F, and 75% on pure metals. A full layer can jam, since a step's products need their whole size in it, which can give a false lack of growth. Growth can be very sensitive to those sizes: making one residue 7% smaller cut one cycle's a hundredfold, and giving fragments that differ only in H their own sizes, in place of one, moved some onsets by over 200 K, in several functionals alike. The model also assumes that H crowds only H, that bare metal atoms crowd only each other, that a co-reactant's own O, N, halogen, Si, B, Al or Zn species crowd only each other (but for O beside a halide or oxide precursor), and that all the rest crowd each other. In DFT's layers those groups do crowd each other. The assumption stands in for a real layer's defects and for reactions on top of it, so the groups' amounts can add up to more than a real face holds. One further run has a single group."}, "checks_against_measurements": ["This model missed our pass mark against published processes (70% of each outcome right, and temperatures within 50 K, better than guessing their median and 75% in order). So did an earlier version, whose cases guided its changes. It ran at its own doses, on flat faces, and is fitted to no case, but wasn't built blind to any. Growth counted, self-limited or not, at any temperature that the paper tried, unless one foreign solid stayed favoured. The figures are rev-vdW-DF2's. Its new cases are too few for a pass. Of 6 processes that grew the metal, it grew it in 3, but all of those are just old cases with one more dose. In 6 that grew an oxide or a nitride, it grew no metal, but nothing else either. For 7 precursors, its temperatures of decomposition were a mean 219 K from the published ones (42% of the absolute temperature; +162 K with its sign), or 120 K (23%; +40 K) if their carbon can become graphite, against 85 K for guessing their median. Many of the published ones are only upper bounds, and one is disputed. On the old cases, which are no test of the changes, it grew the metal in 19 of the 24 that did (RPBE in 4, and rev-vdW-DF2 in 2 if every adsorbate crowds every other), and wrongly in 3 of the 11 that didn't. It was off by 78 K (16%; +58 K) in 18 lowest reported temperatures of growth, against 47 K for guessing, and by 267 K (50%; +255 K) in 8 of decomposition, or 126 K (24%; +37 K) with graphite, against 86 K. Temperatures outside 50 to 650 °C count as those ends, and without graphite 9 of the 15 precursors didn't decompose below 650 °C. Most of the processes that grew the metal burn the ligands of Ru, Rh or Ir, and none confirms the model's growth from a chloride, or of a silicide or an aluminide.", "Against the tabulated enthalpies of 26 whole reactions of 12 precursors (halides, carbonyls and RuO₄), for each molecule of precursor, the mean absolute error was 1.57 eV (47% of the mean size) in rev-vdW-DF2, 1.59 (47%) in r²SCAN+rVV10, 1.94 (57%) in optB88-vdW and 1.76 (52%) in RPBE. Every one was too far uphill in every method, so the methods' spread doesn't show this error. VASP repeated three of them in all but RPBE, and was a further 0.05 to 0.36 eV uphill (2% to 13% of the error). In rev-vdW-DF2, 93 differences between them of over 0.3 eV (5.1 on average) were 15% off, and 95% had the right sign. So rev-vdW-DF2 missed our pass mark (0.5 eV and 15%). For 3 that burn two precursors' ligands, the mean absolute error was 5.53 eV (8.9% of the mean size) in rev-vdW-DF2, 4.46 (7.1%) in r²SCAN+rVV10, 5.67 (9.1%) in optB88-vdW and 4.88 (7.8%) in RPBE. So rev-vdW-DF2 missed our pass mark (the same).", "Against 15 barriers of small molecules on Ru, Rh, Ir and NiAl, derived from measurements (three are those of functionals that match molecular beams, one of them RPBE), the mean absolute error was 0.41 eV (46% of the mean size) in rev-vdW-DF2, 0.50 (55%) in r²SCAN+rVV10, 0.35 (39%) in optB88-vdW and 0.16 (18%) in RPBE. On average rev-vdW-DF2 put the 7 from the gas 0.56 eV (77%) too low, the 5 splittings on the surface 0.29 eV (31%) too low and the 3 recombinations 0.28 eV (22%) too high. In rev-vdW-DF2, 29 differences between them of over 0.2 eV (0.87 on average) were 58% off, and 86% had the right sign. So rev-vdW-DF2 missed our pass mark (0.2 eV and 25%, with differences under 50% off and 85% right in sign). RPBE met it. Trends between faces are barely tested. No measured case had a halogen, a precursor or a large ligand, or was on Mo or a silicide.", "Against 9 binding energies of H, O and small molecules on Ru, Rh and Ir, derived from measurements, the mean absolute error was 0.33 eV (29% of the mean size) in rev-vdW-DF2, 0.49 (43%) in r²SCAN+rVV10, 0.33 (29%) in optB88-vdW and 0.29 (25%) in RPBE. In rev-vdW-DF2, all of them were too strong. RPBE's error is mostly that of NH₃ and two alkanes, which it binds too weakly or not at all. In rev-vdW-DF2, 7 differences between them of over 0.2 eV (0.61 on average) were 25% off, and 100% had the right sign. So rev-vdW-DF2 missed our pass mark (0.2 eV and 25%, with differences under 50% off and 85% right in sign). Trends between faces are barely tested. No measured case had a halogen, a precursor or a large ligand, or was on Mo or a compound."], "this_network": {"fragments": 58, "steps": {"with a saddle": 61, "with no saddle on their lowest proposed path": 4, "with an estimated top": 9, "dropped, since a fragment of theirs falls apart by itself": 3, "left out for want of a value": 1}, "layers": 10, "left_out": ["AlHI2* → AlI2* + H*"]}, "how_steps_are_given": "Each functional's list is the reaction energy and the barrier (electronic, in eV), and log10 of the rate constant per second at 200, 300 and 400 °C. All are for the bare face, and count from reactants that lie apart, so crowding changes them. A rate is the constant times each reactant's coverage, and a landing's is for one site at its dose's pressure. The bonds and the prefactor are rev-vdW-DF2's, and the prefactor goes with the electronic barrier at 300 °C. The lists of fastest steps rank only scissions, chosen transfers and desorption, and not additions or most other reverse steps, which may be faster.", "cycle": {"simulation": "rev-vdW-DF2's at 275 °C", "outcome": "self-limited growth", "its last cycle's balance for each Rh atom, to two figures, without traces but with side reactions, which an endless supply of gas can make huge": "0.32 [RhCl(PF3)2]2(g) + 0.36 RhCl(PF3)2(g) + 1.7 AlI3(g) → RhAl(s) + 0.14 AlCl3(g) + 0.59 AlClI2(g) + 2 PF3(g) + 2 I2(g)", "doubt": "For its gases to leave at 275 °C, the model's crowding has to weaken their binding: I2's by at least 2.2 eV. On a real face they may stay, or react in another way.", "route": "One closed route along that cycle's net flows, for one unit of RhAl. Others run beside it, so its net reaction needn't be the balance. On balance this route takes up no H2.", "net": {"reaction": "1/2 [RhCl(PF3)2]2(g) + 2 AlI3(g) → RhAl(s) + AlClI2(g) + 2 PF3(g) + 2 I2(g)", "electronic energy, and free energy at 200, 300 and 400 °C with each gas at 1 bar, in eV": {"rev-vdW-DF2": [1.58, -0.31, -0.67, -1.02], "r²SCAN+rVV10": [2.26, 0.37, 0.02], "optB88-vdW": [1.75, -0.14, -0.5, -0.85], "RPBE": [1.54, -0.34, -0.7, -1.05]}, "by_other_methods": {"about": "Enthalpy at 298 K, partly from measurement. The gases and the solid's free atoms are in each method, in Gaussians, with rev-vdW-DF2's vibrations. The atoms condense by their elements' measured enthalpies of sublimation (CRC Handbook, 2000), and a compound forms from its elements in rev-vdW-DF2. It has no spin–orbit coupling, whose lowering of a heavy atom would put deposition further downhill. No rate or simulation uses it. Against the tabulated enthalpies of 12 reductions of gaseous halides and oxides by H₂, the mean absolute error was 0.46 eV (20% of the mean size) in ωB97M-V, 0.55 (23%) in ωB97M(2) and 0.35 (15%) in CCSD(T). So ωB97M-V missed our pass mark (0.5 eV and 15%). On the 26 reactions by which the slabs' methods were checked, the mean absolute error was 0.72 eV (21% of the mean size) in ωB97M-V, 0.85 (25%) in ωB97M(2) and 0.32 (9.4%) in CCSD(T). On the 3 that burn ligands, the mean absolute error was 1.68 eV (2.7% of the mean size) in ωB97M-V, 1.68 (2.7%) in ωB97M(2) and 0.32 (2.1%) in CCSD(T) (on the 1 that gave a value). No scored case had Rh or Ir.", "enthalpy_at_25_°C_eV": {"ωB97M-V": 1.57, "ωB97M(2)": 2.24}}}, "doses": [{"dose": "[RhCl(PF3)2]2", "sum": "1/2 [RhCl(PF3)2]2(g) → Rh(s) + 2 PF3(g) + Cl*", "steps": [{"step": "[RhCl(PF3)2]2(g) → 2 RhCl(PF3)2*", "times": "1/2", "rev-vdW-DF2": [-3.81, 0.0, 3.5, 3.5, 3.4], "r²SCAN+rVV10": [-4.15, 0.0, 3.5, 3.5, 3.4], "optB88-vdW": [-3.89, 0.0, 3.5, 3.5, 3.4], "RPBE": [-1.47, 0.0, 3.5, 2.3, 0.3]}, {"step": "RhCl(PF3)2* → Rh(PF3)2* + Cl*", "note": "Its lowest proposed path had no saddle. Any further barrier is the height of a pose on that path over the lowest one.", "rev-vdW-DF2": [-0.86, 0.0, 13.0, 13.1, 13.1], "r²SCAN+rVV10": [-0.91, 0.0, 13.0, 13.1, 13.1], "optB88-vdW": [-0.85, 0.0, 13.0, 13.1, 13.1], "RPBE": [-0.85, 0.0, 13.0, 13.1, 13.1], "log10_prefactor": 13.1}, {"step": "Rh(PF3)2* → Rh(PF3)* + PF3*", "rev-vdW-DF2": [0.05, 0.62, 6.0, 7.1, 7.9], "r²SCAN+rVV10": [-0.02, 0.59, 6.3, 7.3, 8.1], "optB88-vdW": [0.08, 0.68, 5.3, 6.6, 7.4], "RPBE": [-0.01, 0.83, 3.8, 5.3, 6.3], "bonds_at_the_saddle": "Rh–P 2.85 Å", "log10_prefactor": 12.5}, {"step": "Rh(PF3)* + Cl* → RhCl(PF3)*", "rev-vdW-DF2": [-0.16, 0.19, 10.4, 10.7, 11.0], "r²SCAN+rVV10": [-0.15, 0.25, 9.8, 10.2, 10.6], "optB88-vdW": [-0.15, 0.17, 10.6, 10.9, 11.1], "RPBE": [-0.12, 0.19, 10.4, 10.8, 11.0], "bonds_at_the_saddle": "Rh–Cl 4.33 Å", "log10_prefactor": 12.4}, {"step": "RhCl(PF3)* → RhCl* + PF3*", "rev-vdW-DF2": [0.29, 0.82, 3.9, 5.4, 6.5], "r²SCAN+rVV10": [0.24, 0.8, 4.1, 5.6, 6.7], "optB88-vdW": [0.31, 0.81, 4.1, 5.5, 6.6], "RPBE": [0.27, 0.78, 4.4, 5.8, 6.8], "bonds_at_the_saddle": "Rh–P 3.08 Å", "log10_prefactor": 12.6}, {"step": "PF3* → PF3(g)", "times": "2", "rev-vdW-DF2": [1.74, 1.74, -1.0, 2.0, 4.1], "r²SCAN+rVV10": [2.14, 2.14, -5.3, -1.6, 1.1], "optB88-vdW": [1.7, 1.7, -0.6, 2.3, 4.4], "RPBE": [1.19, 1.19, 4.8, 6.8, 8.2], "log10_prefactor": 17.3}, {"step": "RhCl* → Rh* + Cl*", "rev-vdW-DF2": [-0.08, 0.11, 11.4, 11.6, 11.8], "r²SCAN+rVV10": [-0.1, 0.11, 11.5, 11.7, 11.8], "optB88-vdW": [-0.09, 0.1, 11.5, 11.7, 11.8], "RPBE": [-0.07, 0.12, 11.4, 11.6, 11.7], "bonds_at_the_saddle": "Rh–Cl 2.81 Å", "log10_prefactor": 12.6}, {"step": "Rh* → Rh(s)", "reaction_energy_eV": {"rev-vdW-DF2": -1.04, "r²SCAN+rVV10": -1.07, "optB88-vdW": -0.93, "RPBE": -0.76}}]}, {"dose": "AlI3", "sum": "Rh(s) + 2 AlI3(g) + Cl* → RhAl(s) + AlClI2(g) + 2 I2(g)", "steps": [{"step": "AlI3(g) → AlI3*", "times": "2", "rev-vdW-DF2": [-3.07, 0.0, 4.6, 4.6, 4.5], "r²SCAN+rVV10": [-3.33, 0.0, 4.4, 4.6, 4.5], "optB88-vdW": [-2.98, 0.0, 4.6, 4.6, 4.5], "RPBE": [-1.58, 0.0, 4.6, 4.6, 4.5]}, {"step": "AlI3* → AlI2* + I*", "note": "Its lowest proposed path had no saddle. Any further barrier is the height of a pose on that path over the lowest one.", "rev-vdW-DF2": [-0.28, 0.0, 12.3, 12.2, 12.2], "r²SCAN+rVV10": [0.0, 12.6, 12.5, 12.4], "optB88-vdW": [-0.25, 0.0, 12.5, 12.4, 12.3], "RPBE": [-0.51, 0.0, 13.0, 13.1, 13.1], "log10_prefactor": 12.2}, {"step": "AlI3* → AlI* + 2 I*, with no saddle by assumption", "note": "Many starts of AlI3* fell apart as they relaxed on the learned potential PET-MAD, so the simulation lets it split and rejoin with no saddle, beside any path that has one. DFT didn't test that.", "reaction_energy_eV": {"rev-vdW-DF2": -0.83, "r²SCAN+rVV10": -0.97, "optB88-vdW": -0.76, "RPBE": -1.03}}, {"step": "AlI2* + Cl* → AlClI2*", "rev-vdW-DF2": [-0.05, 0.09, 11.4, 11.6, 11.7], "r²SCAN+rVV10": [0.04, 0.1, 11.4, 11.5, 11.7], "optB88-vdW": [-0.08, 0.06, 11.8, 11.9, 11.9], "RPBE": [0.01, 0.12, 11.0, 11.3, 11.4], "bonds_at_the_saddle": "Al–Cl 3.14 Å", "log10_prefactor": 12.4}, {"step": "AlClI2* → AlClI2(g)", "rev-vdW-DF2": [2.57, 2.57, -9.4, -4.9, -1.7], "r²SCAN+rVV10": [2.77, 2.77, -11.5, -6.6, -3.2], "optB88-vdW": [2.53, 2.53, -9.0, -4.5, -1.4], "RPBE": [3.9, 6.2, 7.7], "log10_prefactor": 17.7}, {"step": "AlI* → Al* + I*", "rev-vdW-DF2": [0.01, 0.44, 7.6, 8.4, 9.0], "r²SCAN+rVV10": [0.03, 0.5, 7.0, 7.9, 8.5], "optB88-vdW": [0.09, 0.46, 7.3, 8.2, 8.8], "RPBE": [0.42, 0.71, 4.8, 6.1, 7.0], "bonds_at_the_saddle": "Al–I 2.74 Å", "log10_prefactor": 12.3}, {"step": "Rh(s) + Al* → RhAl(s)", "reaction_energy_eV": {"rev-vdW-DF2": -1.54, "r²SCAN+rVV10": -1.76, "optB88-vdW": -1.51, "RPBE": -1.76}}, {"step": "2 I* → I2(g)", "times": "2", "note": "No minimum was found for I2*, whose pieces stand for it.", "rev-vdW-DF2": [4.02, 4.02, -26.6, -19.3, -14.2], "r²SCAN+rVV10": [4.47, 4.47, -31.3, -23.2, -17.5], "optB88-vdW": [3.93, 3.93, -25.6, -18.5, -13.5], "RPBE": [3.08, 3.08, -16.5, -11.0, -7.1], "log10_prefactor": 16.1}]}]}, "competing_reactions": {"fastest_steps_of_each_reactant_and_ligand": {"RhCl(PF3)2*": [{"step": "RhCl(PF3)2* + AlI2* → Rh(PF3)2* + AlClI2*", "note": "Its top isn't a converged saddle, but is held where a learned potential's was.", "rev-vdW-DF2": [-0.9, 0.0, 13.0, 13.1, 13.1], "r²SCAN+rVV10": [-0.87, 0.0, 13.0, 13.1, 13.1], "optB88-vdW": [-0.93, 0.0, 13.0, 13.1, 13.1], "RPBE": [-0.83, 0.0, 13.0, 13.1, 13.1], "log10_prefactor": 13.1}, {"step": "RhCl(PF3)2* → Rh(PF3)2* + Cl*", "values": "as above"}, {"step": "RhCl(PF3)2* + Al* → Rh(PF3)2* + AlCl*", "rev-vdW-DF2": [-1.63, 0.16, 11.2, 11.4, 11.7], "r²SCAN+rVV10": [-1.73, 0.24, 10.3, 10.7, 11.0], "optB88-vdW": [-1.67, 0.15, 11.3, 11.5, 11.7], "RPBE": [-2.01, 0.24, 10.3, 10.7, 11.0], "bonds_at_the_saddle": "Rh–Cl 2.57 Å, Cl–Al 3.17 Å", "log10_prefactor": 12.8}, {"step": "RhCl(PF3)2* → RhCl(PF3)2(g)", "rev-vdW-DF2": [3.07, 3.07, -14.4, -8.8, -5.0], "r²SCAN+rVV10": [3.34, 3.34, -17.2, -11.2, -7.0], "optB88-vdW": [3.14, 3.14, -15.1, -9.4, -5.5], "RPBE": [1.56, 1.56, 1.8, 4.5, 6.4], "log10_prefactor": 18.2}], "AlI3*": [{"step": "AlI3* → AlI* + 2 I*, with no saddle by assumption", "values": "as above"}, {"step": "AlI3* → AlI2* + I*", "values": "as above"}, {"step": "RhCl(PF3)2* + AlI3* → Rh(PF3)2* + AlClI3*", "note": "Its top isn't a converged saddle, but is held where a learned potential's was. In DFT further bonds parted beyond its top.", "rev-vdW-DF2": [-0.46, 8.9, 9.5, 9.9], "r²SCAN+rVV10": [-0.51, 8.9, 9.5, 9.9], "optB88-vdW": [-0.51, 0.3, 9.2, 9.8, 10.2], "RPBE": [-0.66, 0.56, 6.4, 7.5, 8.2], "log10_prefactor": 12.4}, {"step": "AlI3* → AlI3(g)", "rev-vdW-DF2": [3.07, 3.07, -14.8, -9.3, -5.5], "r²SCAN+rVV10": [3.33, 3.33, -17.6, -11.6, -7.5], "optB88-vdW": [2.98, 2.98, -13.9, -8.6, -4.9], "RPBE": [1.58, 1.58, 1.0, 3.7, 5.6], "log10_prefactor": 17.6}], "H2*": [{"step": "H2* → 2 H*", "rev-vdW-DF2": [-0.47, 0.01, 13.0, 13.1, 13.1], "r²SCAN+rVV10": [-0.49, 0.0, 13.0, 13.1, 13.1], "optB88-vdW": [-0.45, 0.03, 13.0, 13.1, 13.1], "RPBE": [-0.43, 0.02, 13.0, 13.1, 13.1], "bonds_at_the_saddle": "H–H 1.18 Å", "log10_prefactor": 13.2}, {"step": "H2* → H2(g)", "rev-vdW-DF2": [0.52, 0.52, 9.4, 10.3, 10.9], "r²SCAN+rVV10": [0.71, 0.71, 7.3, 8.5, 9.4], "optB88-vdW": [0.41, 0.41, 10.5, 11.2, 11.6], "RPBE": [0.3, 0.3, 11.7, 12.1, 12.5], "log10_prefactor": 14.8}, {"step": "H2* + Cl* → HCl* + H*", "rev-vdW-DF2": [1.04, -0.2, 2.1, 3.8], "r²SCAN+rVV10": [1.28, 1.51, -2.3, 0.4, 2.3], "optB88-vdW": [1.0, 1.3, 0.0, 2.3, 3.9], "RPBE": [0.75, 1.22, 0.8, 3.0, 4.5], "bonds_at_the_saddle": "H–H 1.25 Å, H–Cl 1.46 Å", "log10_prefactor": 13.7}], "PF3*": [{"step": "PF3* → PF2* + F*", "rev-vdW-DF2": [-0.2, 0.94, 3.8, 5.5, 6.7], "r²SCAN+rVV10": [-0.13, 1.13, 1.7, 3.8, 5.2], "optB88-vdW": [-0.23, 0.86, 4.6, 6.1, 7.2], "RPBE": [-0.15, 1.02, 2.8, 4.7, 6.0], "bonds_at_the_saddle": "P–F 2.62 Å", "log10_prefactor": 13.7}, {"step": "PF3* → PF3(g)", "values": "as above"}]}, "the_precursor_alone": {"about": "One dose and purge of the precursor on the clean face at 400 °C, in rev-vdW-DF2's simulation.", "gases_given_off_less_taken_up_per_nm2": {"PF3(g)": 60, "RhCl(PF3)2(g)": -26, "AlCl3(g)": 7.3, "[RhCl(PF3)2]2(g)": -1.9, "AlF3(g)": 0.16, "Cl2(g)": 0.085}, "left_on_each_nm2": {"Cl*": 7.8, "Rh*": 0.53, "P*": 0.16}, "one_of_its_routes": "RhCl(PF3)2(g) → Rh(s) + 2 PF3(g) + Cl*", "steps": [{"step": "RhCl(PF3)2(g) → RhCl(PF3)2*", "rev-vdW-DF2": [-3.07, 0.0, -0.9, 1.1, 2.5], "r²SCAN+rVV10": [-3.34, 0.0, -2.0, 0.2, 1.8], "optB88-vdW": [-3.14, 0.0, -1.2, 0.9, 2.3], "RPBE": [-1.56, 0.0, 2.7, 3.6, 3.6]}, {"step": "RhCl(PF3)2* → Rh(PF3)2* + Cl*", "values": "as above"}, {"step": "Rh(PF3)2* → Rh(PF3)* + PF3*", "values": "as above"}, {"step": "Rh(PF3)* + Cl* → RhCl(PF3)*", "values": "as above"}, {"step": "RhCl(PF3)* → RhCl* + PF3*", "values": "as above"}, {"step": "PF3* → PF3(g)", "times": "2", "values": "as above"}, {"step": "RhCl* → Rh* + Cl*", "values": "as above"}, {"step": "Rh* → Rh(s)", "values": "as above"}]}, "by_thermodynamics": {"about": "Each reactant's most favourable overall reaction by itself or with the film, whatever its rate, among the calculated solids and this network's gases, by rev-vdW-DF2's free energy at 300 °C.", "[RhCl(PF3)2]2": {"reaction": "14/3 RhAl(s) + [RhCl(PF3)2]2(g) → 2/3 AlCl3(s) + 4 AlF3(s) + 28/9 Rh2P(s) + 4/9 RhP2(s)", "electronic energy, and free energy at 200, 300 and 400 °C with each gas at 1 bar, in eV": {"rev-vdW-DF2": [-19.89, -18.09, -17.72, -17.35], "r²SCAN+rVV10": [-21.54, -19.75, -19.38, -19.0], "optB88-vdW": [-21.25, -19.45, -19.08, -18.71], "RPBE": [-14.95, -13.16, -12.78, -12.41]}, "agreement": "The functionals agree on the sign at 300 °C, where they differ by up to 6.60 eV, or 38% of its mean size."}, "AlI3": "none", "H2": "none"}, "decomposition_in_the_gas": {"method": "Single points in Gaussian bases in our DFT code, on PBE0-D3(BJ) structures, for the single steps that a search with the learned potential OrbMol-v2 found likeliest. Saddles have transition-state theory's rates, and bonds that break without one a ceiling, from rejoining at every collision. The rates are for 10 Pa of the vapour in 100 Pa of N2, and are forward ones alone, so less is lost where the products rejoin. Surfaces, chains and routes of several steps aren't counted, and can be far faster. Against 5 measured rates of silanes' and aluminium alkyls' eliminations at high pressure, the rates were off by a mean factor of 18.1 in ωB97M-V, 19.8 in PBE0-D3(BJ) and 86.0 in r²SCAN-D4. As free-energy barriers, in ωB97M-V, 8 differences between them of over 0.2 eV (0.68 on average) were 29% off, and 100% had the right sign. So ωB97M-V missed our pass mark (tenfold, with differences under 50% off and 85% right in sign). No transition metal's rate was checked, nor the slowing at low pressure. These rates aren't in the simulation.", "[RhCl(PF3)2]2": {"fastest_at_400_°C": "Rh2Cl2(PF3)4 → Rh2Cl2(PF3)3 + PF3", "log10 of a ceiling on the calculated channels' forward rate per second at 200, 300 and 400 °C": {"ωB97M-V": [-3.0, 1.0, 3.8], "PBE0-D3(BJ)": [-5.1, -0.7, 2.4], "r²SCAN-D4": [-7.0, -2.3, 1.1], "ωB97M(2)": [-5.8, -1.3, 1.9]}, "notes_on_the_results": {"doubts": ["The splitting of Rh2Cl2(PF3)4 isn't counted as decomposition. In ωB97M-V, under 0.1% of the formula units in 10 Pa are single RhCl(PF3)2 at 100 °C, and 0.626% at 400 °C. The total lacks their reactions with each other, and the oligomers' own channels, but for a neutral ligand's loss."]}}, "AlI3": {"fastest_at_400_°C": "AlI3 → AlI2 + I", "log10 of a ceiling on the calculated channels' forward rate per second at 200, 300 and 400 °C": {"ωB97M-V": [-21.0, -15.3, -11.3], "PBE0-D3(BJ)": [-20.9, -15.2, -11.2], "r²SCAN-D4": [-20.4, -14.8, -10.9], "ωB97M(2)": [-22.0, -16.1, -12.0], "CCSD(T)": [-21.9, -16.1, -12.0]}, "notes_on_the_results": {"doubts": ["The splitting of Al2I6 isn't counted as decomposition. In ωB97M-V, 14.1% of the formula units in 10 Pa are single AlI3 at 100 °C, and 100% at 400 °C. The total lacks their reactions with each other, and the oligomers' own channels."]}}, "H2": {"fastest_at_400_°C": "H2 → 2 H", "log10 of a ceiling on the calculated channels' forward rate per second at 200, 300 and 400 °C": {"ωB97M-V": [-39.8, -31.6, -25.8], "PBE0-D3(BJ)": [-38.0, -30.1, -24.5], "r²SCAN-D4": [-39.4, -31.3, -25.6], "ωB97M(2)": [-39.8, -31.6, -25.8], "CCSD(T)": [-40.2, -31.9, -26.1]}}}}, "simulated_growth": {"about": "Simulated every 25 °C. Growth is the metal's atoms a nm² in the last cycle, and counts from 0.15. It's unlimited, as in chemical vapour deposition, if it's over 30 or if a dose of the precursor by itself still deposits over a quarter as much after 200 to 1,900 s of it, on the shared steps, which lack any traps or routes that this cycle's add. That deposit may then still be changing, by tenfold or more. What one reactant deposits otherwise is named at about that share, and etching is a net loss of the metal. Such rates assume an endless supply of gas. Self-limited growth needn't be saturated, since the cycle may clear the residues that stop a reactant by itself. A window is where growth is self-limited, the metal's share of the deposit is within 9 at.% of the film's, the precursor doesn't go on depositing with its residues, and no foreign solid is named. One is named only if it's favoured at the end of every dose (in unlimited growth, of the precursor's), among the elements and the incomplete set of compounds, nearly all binary, that were calculated. The face also has to hold over one atom a nm² of each of its foreign elements, even if only in whole ligands, so a solid may be favoured within a window too. Of several, the one that gains most for each of its atoms is named, though another may be more stable. All four functionals put every checked deposition from a halide, a carbonyl or RuO4 too far uphill, by about half of its enthalpy's mean size, so a lack of growth, or etching, may be false even where they agree.", "doubt": "Any metal from the precursor by itself grows at this compound face's rates, though it would soon cover the face, so such growth may be false. AlF3 leaves as fast as its vapour pressure in the model allows at 500 to 575 °C in r²SCAN+rVV10; 425 to 450 °C in optB88-vdW. That rate is an upper bound, and the pressure can be several powers of ten off, so any etching, onset or end of growth there is unsure. Growth counts as self-limited at 450 to 475 °C in optB88-vdW; 450 to 475 °C in RPBE, though it's unlimited at a lower temperature. Only thresholds tell the two apart, so it may still rise in step with the dose. In rev-vdW-DF2 at 325 to 400 °C a dose converts or removes nearly all of the main solid in the one layer within reach, so with a deeper reach it might go on.", "rev-vdW-DF2": {"°C": [100, 150, 200, 250, 300, 350, 400], "Rh in a cycle": [3.9, 4.4, 6.0, 4.4, 24, 28, 31], "Al in a cycle": [0.022, 2.9, 6.0, 4.3, 24, 28, 31], "Rh from the precursor alone": [0, 0, 0, 0, 0, 0.025, 0.21], "still_changing_in_the_last_cycle": "50 and 200 to 300 °C"}, "r²SCAN+rVV10": {"outcomes": {"50 °C": "no growth of RhAl, with solid RhI3 favoured", "75 °C": "self-limited growth, off the film's composition, with solid RhI3 favoured", "100 to 200 °C": "self-limited growth, off the film's composition", "400 to 450 °C": "self-limited growth; a dose converts or removes nearly all of the main solid within reach, so the amounts may depend on that assumed depth", "475 to 650 °C": "unlimited growth, with solid Rh2P favoured; a dose converts or removes nearly all of the main solid within reach, so the amounts may depend on that assumed depth"}, "°C": [100, 150, 200, 250, 300, 350, 400], "Rh in a cycle": [2.0, 4.0, 4.4, 6.5, 4.4, 8.6, 29], "Al in a cycle": [0, 0.073, 1.9, 6.5, 4.4, 8.6, 29], "Rh from the precursor alone": [0, 0, 0, 0.03, 0, 0, 0.011], "still_changing_in_the_last_cycle": "225 and 275 to 375 °C", "at_50_°C_where_the_cycles_give_no_growth": {"left_on_each_nm2": {"Cl*": 7.8, "I*": 6.0, "H*": 5.9}, "most_limiting_step": "2 I* → I2(g), in the dose and purge of AlI3. Its barrier on the bare face is 4.47 eV. Made ten times faster both ways, it raises the growth a few cycles later from 0.024 to 0.081, the most of 15 tried that pile up no residue. Over the last 20 of 200 more cycles the mean growth is 0.082 with that haste, and 0.025 without."}}, "optB88-vdW": {"outcomes": {"50 °C": "self-limited growth, off the film's composition, with solid AlF3 favoured", "75 °C": "self-limited growth, off the film's composition, with solid Rh2P favoured", "100 °C": "self-limited growth, off the film's composition, with solid AlF3 favoured", "125 to 150 °C": "self-limited growth, off the film's composition", "175 °C": "self-limited growth, off the film's composition, with solid Rh2P favoured", "200 to 225 °C": "self-limited growth", "250 °C": "self-limited growth, with solid RhP2 favoured", "300 to 400 °C": "self-limited growth; a dose converts or removes nearly all of the main solid within reach, so the amounts may depend on that assumed depth", "425 °C": "unlimited growth, with solid Rh2P favoured; a dose converts or removes nearly all of the main solid within reach, so the amounts may depend on that assumed depth", "450 to 475 °C": "self-limited growth; a dose converts or removes nearly all of the main solid within reach, so the amounts may depend on that assumed depth", "500 to 575 °C": "unlimited growth, with solid Rh2P favoured; a dose converts or removes nearly all of the main solid within reach, so the amounts may depend on that assumed depth", "600 to 650 °C": "unlimited growth, with solid Rh2P favoured"}, "°C": [100, 150, 200, 250, 300, 350, 400], "Rh in a cycle": [3.2, 4.4, 4.7, 4.5, 27, 26, 29], "Al in a cycle": [0, 0.68, 4.7, 4.5, 27, 26, 29], "Rh from the precursor alone": [0, 0, 0, 0, 0, 0.032, 0.26], "still_changing_in_the_last_cycle": "200 °C"}, "RPBE": {"outcomes": {"50 to 200 °C": "self-limited growth, off the film's composition", "400 to 425 °C": "unlimited growth; a dose converts or removes nearly all of the main solid within reach, so the amounts may depend on that assumed depth", "450 to 475 °C": "self-limited growth; a dose converts or removes nearly all of the main solid within reach, so the amounts may depend on that assumed depth", "500 to 650 °C": "unlimited growth; a dose converts or removes nearly all of the main solid within reach, so the amounts may depend on that assumed depth"}, "°C": [100, 150, 200, 250, 300, 350, 400], "Rh in a cycle": [3.0, 5.9, 6.0, 6.0, 6.2, 10, 31], "Al in a cycle": [0, 0.064, 3.5, 6.0, 6.2, 10, 31], "Rh from the precursor alone": [0, 0, 0, 0.022, 0.0078, 0.041, 0.18]}, "rev-vdW-DF2, if a metal atom can join or leave the film with one halogen, as at a kink": {"50 to 75 °C": "self-limited growth, off the film's composition, with solid Rh2P favoured", "100 to 150 °C": "self-limited growth, off the film's composition", "325 to 375 °C": "self-limited growth; a dose converts or removes nearly all of the main solid within reach, so the amounts may depend on that assumed depth", "400 to 550 °C": "unlimited growth, with solid Rh2P favoured; a dose converts or removes nearly all of the main solid within reach, so the amounts may depend on that assumed depth", "575 to 650 °C": "unlimited growth, with solid Rh2P favoured"}}, "one_simulated_cycle": {"about": "Cycle 100 of rev-vdW-DF2's simulation at 275 °C, on each nm². Only the largest amounts are given.", "doses": [{"dose": "[RhCl(PF3)2]2", "gases_given_off_less_taken_up": {"PF3(g)": 13, "RhCl(PF3)2(g)": -2.4, "[RhCl(PF3)2]2(g)": -2.1, "AlCl3(g)": 0.76}, "left_after_its_purge": {"P*": 5.1, "Cl*": 4.3, "I*": 1.8, "RhI3*": 1.4, "Rh*": 0.2, "F*": 0.067}, "change_in_solids": {"Rh(s)": 6.9, "RhAl(s)": -0.76}}, {"dose": "AlI3", "gases_given_off_less_taken_up": {"I2(g)": 13, "AlI3(g)": -11, "AlClI2(g)": 3.9, "AlFI2(g)": 0.14, "AlCl3(g)": 0.13, "AlCl2I(g)": 0.013}, "left_after_its_purge": {"P*": 5.2, "I*": 2.7, "RhI3*": 1.2}, "change_in_solids": {"RhAl(s)": 7.3, "Rh(s)": -6.9}}, {"dose": "H2", "gases_given_off_less_taken_up": {"HI(g)": 0.11, "H2(g)": -0.054, "I2(g)": 0.025}, "left_after_its_purge": {"P*": 5.2, "I*": 2.6, "RhI3*": 1.2}, "change_in_solids": {}}], "atoms_still_piling_up_in_each_cycle": {"P": 0.045}}, "simulated_window_up_to_400_°C": {"rev-vdW-DF2": "175 to 375 °C", "r²SCAN+rVV10": "225 to 400 °C", "optB88-vdW": "200 to 225 and 275 to 400 °C", "RPBE": "225 to 375 °C", "agreement": "All have one, and share 225 and 275 to 375 °C.", "rev-vdW-DF2, if every adsorbate crowds every other": "200 to 400 °C", "rev-vdW-DF2, if the steps whose tops weren't found have no barrier": "175 to 375 °C", "rev-vdW-DF2, if a metal atom can join or leave the film with one halogen, as at a kink": "175 to 375 °C", "solids_within_a_cycle": "At 275 °C rev-vdW-DF2 favours solid Rh2P after [RhCl(PF3)2]2, by 0.66 eV an atom; and Rh2P after H2, by 0.45 eV an atom. The model keeps such atoms on top, for another dose to remove, so a real film may be less pure, or that solid.", "self-limited growth, without the window's other conditions": {"rev-vdW-DF2": "50 to 375 °C", "r²SCAN+rVV10": "75 to 400 °C", "optB88-vdW": "50 to 400 °C", "RPBE": "50 to 375 °C"}}}